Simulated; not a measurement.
{"what": "Decomposition of RuO2 in the gas", "formula": "RuO2", "about": "The first step by which one uncharged molecule falls into two, in the gas, which competes with atomic layer deposition. Routes of several steps, chains of radicals, reactions between molecules and those on surfaces weren't searched, and any of them can be far faster. The molecule is a precursor, a co-reactant or a possible by-product of a cycle that deposits a conductor, and may never have been made. Formulas show which atoms are joined, and no multiple bonds.", "method": {"program": "The DFT code, in Gaussian basis sets, with all electrons and scalar relativity (X2C), but for the values that are marked as in plane waves.", "search": "The learned potential OrbMol-v2 searched each species' shapes, conformers and spins. It also ranked the breaking of every bond outside a ring, and the usual eliminations, in which an atom or group moves through a ring of up to six to another that then leaves. It sought the saddles of up to six with low products. DFT followed the loss of each ligand from a metal, and what the potential found likeliest of the rest. Retro-ene steps, those that break two bonds of a ring, and most within one alkyl group weren't searched.", "structures": "The lowest few forms of each low spin, and the saddles, were relaxed in PBE0-D3(BJ), which also gave the harmonic vibrations. That used x2c-TZVPPall on C and H, and the energies' basis on other atoms.", "energies": "Single points on those structures, each with a search for lower electronic states, in x2c-TZVPPall (quadruple zeta from K on) with added diffuse functions, and with no counterpoise correction. Open shells are unrestricted, and so is a singlet where that lowers it. Each species has the spin that is lowest in ωB97M-V, which is the main method, and a saddle has the molecule's. ωB97M(2) is a double hybrid, which can fail badly for a partly filled d shell.", "CCSD(T)": "On restricted Hartree–Fock orbitals, in x2c-TZVPPall, plus MP2's change on going to x2c-QZVPPall with added diffuse functions. Hf to Hg instead have cc-pwCVTZ-PP and cc-pwCVQZ-PP, with core potentials. The valence is correlated, with any shells just under it. It isn't extrapolated to a complete basis.", "plane_waves": "Four functionals that are used on metals' surfaces are shown for comparison, and enter no rate. They are PAW single points on the same structures and spins, with 10 Å or more between periodic images, and cutoffs centred on 510 or 570 eV. RPBE has no dispersion, and optB88-vdW is close kin to rev-vdW-DF2, so their agreement shows little.", "thermal_terms": "An ideal gas of rigid rotors with unscaled harmonic vibrations, in one conformer. The entropy of modes under about 100 cm⁻¹ is damped by Grimme's formula. All the methods share these terms, and the spin–orbit shift.", "charges_and_bond_orders": "Intrinsic charges come from the DFT code's own form of intrinsic atomic orbitals, and bond orders are Wiberg–Mayer indices in similar orbitals.", "rates": "A channel with a saddle has transition-state theory's rate, with no tunnelling. One without is a rough ceiling, as no path was calculated: the equilibrium constant, times the rate at which its products would rejoin at every collision of hard spheres 5 Å across. That ceiling and kT/h cap every channel. A barrier to rejoining, a change of spin or the need to line up can make the real rate lower by powers of ten. Each is then slowed to 100 Pa of N2 by Lindemann and Hinshelwood's formula, with strong collisions and harmonic states. They're forward rates alone, and an error of 10 kJ/mol changes one 8-fold at 300 °C. The shared entropies' error can be tenfold too, and isn't in the spread."}, "check_against_measurements": "On 30 measured transition metals' bond enthalpies (nearly all to F, Cl or methyl, and none of them to Zr or Hf), ωB97M-V is off by a mean of 18 kJ/mol (4.8%), and passes the marks that were set beforehand. Those had too few cases like this molecule's fastest channel to check it. Against 5 measured rates of silanes' and aluminium alkyls' eliminations at high pressure, the rates were off by a mean factor of 18.1 in ωB97M-V, 19.8 in PBE0-D3(BJ) and 86.0 in r²SCAN-D4. As free-energy barriers, in ωB97M-V, 8 differences between them of over 0.2 eV (0.68 on average) were 29% off, and 100% had the right sign. So ωB97M-V missed our pass mark (tenfold, with differences under 50% off and 85% right in sign). No transition metal's rate was checked, nor the slowing at low pressure.", "searched": {"starts_of_the_molecule": 26, "channels_ranked_by_the_learned_potential": 2, "saddles_sought": 0, "saddles_that_it_found": 0}, "doubts": ["RuO has a degenerate ground state, whose spin–orbit lowering (about 12 kJ/mol to first order) is treated only roughly, and may be off by half or more. Every method shares that error.", "Some of these results are doubtful; see the notes after them."], "channels": [{"reaction": "RuO2 → RuO + O", "how": "a ligand leaves the metal", "products_less_the_molecule": {"enthalpy_at_298_K_kJ_per_mol": {"ωB97M-V": 514.5, "PBE0-D3(BJ)": 489.6, "r²SCAN-D4": 517.9, "ωB97M(2)": 569.2, "CCSD(T)": 532.2}, "agreement": "They agree on its sign, and span 80 kJ/mol, or 15% of ωB97M-V's.", "the_same_in_plane_waves": {"rev-vdW-DF2": 605.3, "r²SCAN+rVV10": 520.0, "optB88-vdW": 590.6, "RPBE": 554.6}, "spin–orbit_shift_within_those_kJ_per_mol (self-consistent two-component PBE0's)": -0.8, "PBE0-D3(BJ)_entropy_at_298_K_and_1_bar_J_per_mol_K": 133}, "spin": "Reaching the products' lowest spins needs a change of spin, whose crossing wasn't calculated.", "ceiling_on_the_forward_rate_at_300_°C": {"log10_per_s_in_100_Pa_of_N2": {"ωB97M-V": -36.8, "PBE0-D3(BJ)": -34.6, "r²SCAN-D4": -37.1, "ωB97M(2)": -41.7, "CCSD(T)": -38.4}, "in_ωB97M-V": {"at_high_pressure": {"log10_per_s": -29.8, "Arrhenius_energy_kJ_per_mol": 516, "log10_of_the_prefactor_per_s": 17.2}, "log10_of_the_share_of_10_Pa_of_this_reactant_that_this_step_alone_would_split_at_equilibrium": -17.9}}}], "these_channels_together": {"conditions": "10 Pa of the vapour in 100 Pa of N2. In ωB97M-V at 300 °C the fastest is RuO2 → RuO + O, which has only a ceiling. It's for single molecules, with no oligomer counted.", "fastest_of_them_at_300_°C": "the same in every method", "log10_of_the_ceiling_on_the_forward_rate_per_s": {"100 °C": {"ωB97M-V": -61.6, "PBE0-D3(BJ)": -58.2, "r²SCAN-D4": -62.1, "ωB97M(2)": -69.2, "CCSD(T)": -64.1}, "200 °C": {"ωB97M-V": -46.6, "PBE0-D3(BJ)": -43.9, "r²SCAN-D4": -46.9, "ωB97M(2)": -52.5, "CCSD(T)": -48.5}, "300 °C": {"ωB97M-V": -36.8, "PBE0-D3(BJ)": -34.6, "r²SCAN-D4": -37.1, "ωB97M(2)": -41.7, "CCSD(T)": -38.4}, "400 °C": {"ωB97M-V": -30.0, "PBE0-D3(BJ)": -28.1, "r²SCAN-D4": -30.2, "ωB97M(2)": -34.1, "CCSD(T)": -31.3}}, "spread_across_methods_in_powers_of_ten": {"100 °C": 11.0, "200 °C": 8.6, "300 °C": 7.1, "400 °C": 6.0}, "°C_at_which_the_ceiling_on_the_forward_rate_reaches_0.01_per_s": {"ωB97M-V": "over 800", "PBE0-D3(BJ)": "over 800", "r²SCAN-D4": "over 800", "ωB97M(2)": "over 800", "CCSD(T)": "over 800"}, "°C_at_which_RuO2 → RuO + O_alone_would_split_1%_of_10_Pa_of_its_reactant_at_equilibrium": {"ωB97M-V": "over 800", "PBE0-D3(BJ)": "over 800", "r²SCAN-D4": "over 800", "ωB97M(2)": "over 800", "CCSD(T)": "over 800"}}, "species": [{"species": "RuO2", "spin_in_ωB97M-V": "singlet", "spins_relaxed_in_DFT": ["singlet", "triplet", "quintet"], "other_low_spins'_electronic_energies_over_it_kJ_per_mol": {"triplet": {"ωB97M-V": 63.1, "PBE0-D3(BJ)": 38.4, "r²SCAN-D4": 14.4, "ωB97M(2)": 51.3}}, "in_PBE0-D3(BJ)": {"ligands": [{"ligand": "O", "count": 2, "distances_Å": {"Ru–O": [1.661]}, "summed_bond_order": 1.64, "intrinsic_charge_e": -0.6}], "centre's_charge_e": {"intrinsic": 1.21, "Bader": 1.55}, "dipole_moment_D": 1.71, "highest_filled_level_eV": -7.86, "orbital_gap_eV": 3.71, "zero_point_energy_kJ_per_mol": 13.2, "entropy_at_298_K_J_per_mol_K": 265, "atoms_Å": "Ru 0.000 0.000 0.000; O 1.014 0.864 0.992; O -1.330 -0.145 -0.984"}}, {"species": "RuO", "spin_in_ωB97M-V": "quintet", "spins_relaxed_in_DFT": ["singlet", "triplet", "quintet", "septet"], "other_low_spins'_electronic_energies_over_it_kJ_per_mol": {"broken-symmetry triplet": {"ωB97M-V": 35.8, "PBE0-D3(BJ)": 54.4, "r²SCAN-D4": 56.5, "ωB97M(2)": 47.9}, "broken-symmetry singlet": {"ωB97M-V": 59.4, "PBE0-D3(BJ)": 76.8, "r²SCAN-D4": 76.0, "ωB97M(2)": 68.1}}, "in_PBE0-D3(BJ)": {"ligands": [{"ligand": "O", "count": 1, "distances_Å": {"Ru–O": [1.693]}, "summed_bond_order": 1.92, "intrinsic_charge_e": -0.6}], "centre's_charge_e": {"intrinsic": 0.6, "Bader": 0.71}, "atoms_Å": "Ru 0.000 0.000 0.000; O 0.516 0.983 1.278"}}, {"species": "O", "spin_in_ωB97M-V": "triplet", "other_low_spins'_electronic_energies_over_it_kJ_per_mol": {"broken-symmetry singlet": {"ωB97M-V": 85.8, "PBE0-D3(BJ)": 72.3, "r²SCAN-D4": 61.5, "ωB97M(2)": 87.5}}}], "relaxed_again_in_plane_waves": {"method": "From the same search, relaxed in rev-vdW-DF2 with the spin held, and with vibrations by finite differences. Its entropy is harmonic, at 1 bar, with softer modes raised to 50 cm⁻¹.", "species": [{"species": "RuO2", "in_rev-vdW-DF2": {"spin": "singlet", "entropy_at_298_K_J_per_mol_K": 266, "wavenumbers_cm⁻¹_(imaginary_as_negative)": "190 943 967"}, "other_low_spins'_electronic_energies_over_it_kJ_per_mol": {"triplet": {"rev-vdW-DF2": 36.4, "r²SCAN+rVV10": 13.6, "optB88-vdW": 35.0, "RPBE": 34.0}}, "the_singlet_was_relaxed_as_a_closed_shell_and_its_energy_has_opposed_spins_in": ["rev-vdW-DF2", "r²SCAN+rVV10", "optB88-vdW", "RPBE"]}]}, "notes_on_the_results": {"doubts": ["The fastest channel, RuO2 → RuO + O, needs a change of spin, so its real rate may be lower by many powers of ten.", "The energy of RuO2 → RuO + O by ωB97M(2) lies 51 kJ/mol outside the other functionals' 494 to 522 (all electronic). Either side may be wrong.", "The DFT code warned of RuO2 in r²SCAN-D4 (unstable start), so that method's value is less sure.", "CCSD(T) is unsure for RuO, whose T1 diagnostic is 0.042."]}, "run_times": ["search over shapes, conformers and spins, with the learned potential OrbMol-v2, 2 runs (2 to 3 atoms): 10 to 12 s each on 4 vCPUs (Intel Xeon).", "rev-vdW-DF2 relaxations and vibrations in plane waves, in the DFT code (3 atoms): 1,223 s on 8 vCPUs (AMD EPYC).", "single points in four functionals in plane waves, in the DFT code, 7 runs (1 to 3 atoms): 57 to 628 s each on 8 vCPUs (AMD EPYC, Intel Xeon).", "PBE0-D3(BJ) relaxations and vibrations, in the DFT code, 3 runs (1 to 3 atoms): 7 to 546 s each on 4 vCPUs (AMD EPYC).", "single points in four functionals, with PBE0's charges and bond orders, in the DFT code, 7 runs (1 to 3 atoms): 4 to 104 s each on 4 vCPUs (AMD EPYC).", "survey of the ways to fall apart, with the learned potential OrbMol-v2 (3 atoms): 22 s on 4 vCPUs (Intel Xeon).", "PBE0 single points without and with spin–orbit coupling, in the DFT code, 3 runs (1 to 3 atoms): 5 to 21 s each on 4 vCPUs (AMD EPYC).", "CCSD(T) in a triple-zeta basis, and MP2 in a quadruple-zeta one, in the DFT code, 3 runs (1 to 3 atoms): 3 to 39 s each on 4 vCPUs (AMD EPYC)."]}